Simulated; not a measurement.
{"property": "capture of carriers at a defect's level", "host": "α-quartz SiO₂", "formula": "SiO2", "space_group": "P3_221", "defect": "S on a site of O next to an interstitial H", "symbol": "S_O–H_i", "level": "(0/-1)", "method": "Every value is calculated by DFT, and not measured, in our plane-wave PAW DFT code. Each is under its method's name: the screened hybrid HSE06; DD-r²SCAN, which is r²SCAN with a share of 1/ε∞ = 0.417 of unscreened exact exchange; the middle-range hybrid HISS; or plain r²SCAN, whose gap is too narrow. The cell has 144 sites, on r²SCAN's lattice, with one mean-value k-point and smooth cutoffs centred on 510 eV (HSE06 and HISS) and 540 eV (DD-r²SCAN and r²SCAN). Each charge's start came from a search of many sites, shapes and spins in r²SCAN and HSE06, on an earlier build. HSE06 relaxed those starts. To find two states that a downhill path joins, one charge's structure is then given the other charge and relaxed. Each method relaxed both states at those spins, and followed each along the line through the minima, with closed shells kept unpolarised. Lower electronic states were searched for at both minima's structures, and not at the other points. The points take a looser SCF tolerance than the default, which moved a test's energy by under 0.2 meV. Where the carrier leaves its orbital on the defect, the difference of the two curves is extended as a straight line. Levels have Kumagai and Oba's correction (Phys. Rev. B 89, 195205), and count from that method's own band edges. The ions beyond the cell are added, as a second vibration that a point charge displaces, to the relaxation energies, Huang–Rhys factors, light, barriers and cross-sections. Cross-sections follow Alkauskas, Yan and Van de Walle (Phys. Rev. B 90, 075202), on each method's anharmonic curves. All take HSE06's electron–phonon coupling with the bands within 26 meV of the edge, uncorrected for the cell's charge, and a point charge's Sommerfeld factor at HSE06's harmonic mean mass. That analysis is by our own code. There is no spin–orbit coupling, dispersion term, vibrational entropy or narrowing of the gap by vibrations.", "lab_check": {"result": "This kind missed most of the marks that were set before it was compared with measurements. Only its levels passed. The figures are HSE06's, mostly for Si, Ge and GaN, and no gate oxide or silicon nitride was checked.", "levels": "Passed in HSE06 and DD-r²SCAN, and missed in the other two. 55 of 57 were found, and missed by 0.13 eV on average (10% of the gap), and by up to 0.67. DD-r²SCAN's missed by 0.13, HISS's by 0.18 and r²SCAN's by 0.28. Differences within a host missed by 0.14 eV, which is 90% of their mean size, though those over 0.2 eV had the right sign in 93% of pairs. The only three in oxides (Ga₂O₃ and ZnO) were all about 0.4 eV too shallow (34 to 71% of their depth). HSE06's gaps of GaN and AlN are 8% too narrow, and the other hybrids' 5 to 16% too wide. Oxides' gaps may be further off.", "relaxation_energies": "Missed. 20 were too large by 0.17 eV on average (53% of the measured mean), as an offset and not a factor, and the other hybrids' were larger still. In GaN about 0.07 eV of that comes from how the measured ones are defined. Changes within a host were good to 28%, and those over 0.1 eV had the right sign in 96% of pairs. Ten phonon energies were 37% too low, largely as they leave out the ions beyond the cell.", "light": "Missed. All 16 energies were too low, by 0.45 eV on average (17%; DD-r²SCAN's missed by 12% and HISS's by 11%) and by up to 1.3 in ZnO, though changes over 0.2 eV within a host all had the right sign. Ten widths in GaN were within 11% on average, but their order was unreliable.", "cross_sections": "Missed badly. 30 of 44 got a value. The 16 that release under three times their relaxation energy were off by a median factor of 10, and by up to 10⁵. The other 14 were off by a median factor of about 6,000, and by up to 10¹⁰ or more, nearly all too low, as were all 7 at attractive centres.", "barriers": "Missed. The cross-sections' own had a value for only 11, which missed by 0.02 eV on average, or as much as their size. Of the 16 classical barriers on the curves, 8 were under 0.1 eV, and the rest were 0.12 to 2.3 eV. So a high barrier or a small cross-section here doesn't show that the real capture is slow."}, "known_error": "A random sample, of 69 levels of 25 defects, was repeated in HSE06 in a cell about twice as large, at one k-point. In gaps over 2 eV the levels moved by 0.3% of the gap on average, the relaxation energies by 1.5% of their mean and the barriers by 5% of theirs. In narrower gaps those were 1.3%, 7% and 27%, the last mostly in a few cases. Cross-sections typically moved under twofold, but at worst by over 10⁵ (in Ge). By the later, fuller set of those repeats, about one in nine distances between the minima, and one in seven Huang–Rhys factors, moved by 10% or more. Searching 26 crossings in all coordinates changed their barriers by about 20% of their mean, and lowered 5 by over 0.1 eV. In a small cell, VASP's HSE06 repeated 172 sums of the two relaxation energies to 0.3% of their mean in the wider gaps, and to 0.5% in the narrower. In one more it ended in another electronic state, and was 55% higher. A barrier that rests on an extended curve is rough. Searching 61 defects again, with three times the random moves, found a lower state at 7 of their 183 stable charges (4%).", "definitions": "Q is the mass-weighted distance along the straight line from the higher charge's minimum (x = 0) to the lower's (x = 1). A charge's relaxation energy is its energy at the other's structure above its own minimum. Its phonon energy is from the cell's curvature along Q about that minimum, and its Huang–Rhys factor counts the phonons in its relaxation. A barrier on the curves is the least classical energy at which the two states meet, with the carrier at its band's edge. Tunnelling or a crossing off the line can make a real activation energy far lower, and a repulsive centre's field adds to it. Marcus's is (released − λ)²/4λ, for the mean relaxation energy λ, where the two are within twofold. A capture is inverted if it releases more than the final charge's relaxation energy. Light's energies are vertical ones, between the level and that band's edge. They're given where they lie in the gap and both charges keep the carrier on the defect, and don't show that it glows. A width is at half height, for a Gaussian. It takes one vibration along the line for all those in the cell, and so is narrower than they would give wherever soft and stiff ones both take part. A cross-section is for direct capture by many phonons alone, into one final structure, and is the coefficient over √(3kT/m), with the density-of-states mass. It leaves out capture through excited or hydrogen-like states, other vibrations, Auger capture and light, so a real one can be far larger. The carrier is taken to be in its band, though many oxides trap holes by themselves. A host's atom between the sites, with an empty site beside it, has sometimes just swung aside by about 1 Å, with its bonds whole. A small v is a vacancy.", "notes_with_values_in_HSE06_unless_they_name_another_method": ["Some of these results are doubtful; see the notes after them."], "band_gap_eV": {"HSE06": 7.82, "DD-r²SCAN": 10.58, "HISS": 8.97, "r²SCAN": 6.61}, "level_above_valence_band_eV": {"HSE06": 4.76, "DD-r²SCAN": 6.66, "HISS": 5.56, "r²SCAN": 3.96}, "distance_between_the_minima_u½Å": {"HSE06": 4.07, "DD-r²SCAN": 4.3, "HISS": 4.24, "r²SCAN": 4.12}, "longest_move_of_an_atom_Å": {"HSE06": 0.69, "DD-r²SCAN": 0.68, "HISS": 0.66, "r²SCAN": 0.69}, "part_of_each_relaxation_energy_from_ions_beyond_the_cell_eV": 0.33, "states": [{"charge": 0, "net_spin_μB": 1, "structure_in_HSE06": "One H lies between the sites, with 1 S at 2.21 Å, 7 O at 2.40 to 2.72 Å and 3 Si at 2.52 to 2.65 Å. One S lies 0.65 Å from a 2-fold site of O, with 2 Si at 2.08 to 2.09 Å and 1 H at 2.21 Å. Those two atoms are 2.21 Å apart.", "relaxation_energy_eV": {"HSE06": 2.31, "DD-r²SCAN": 2.77, "HISS": 2.65, "r²SCAN": 2.17}, "phonon_energy_meV": {"HSE06": 34, "DD-r²SCAN": 35, "HISS": 35, "r²SCAN": 34}, "Huang_Rhys_factor": {"HSE06": 61.0, "DD-r²SCAN": 73.0, "HISS": 69.0, "r²SCAN": 57.0}}, {"charge": -1, "net_spin_μB": 0, "structure_in_HSE06": "One H lies between the sites, with 1 Si at 1.51 Å. One S lies 0.70 Å from a 2-fold site of O, with 2 Si at 2.07 to 2.09 Å. Those two atoms are 2.73 Å apart.", "relaxation_energy_eV": {"HSE06": 2.77, "DD-r²SCAN": 2.78, "HISS": 2.75, "r²SCAN": 2.71}, "phonon_energy_meV": {"HSE06": 71, "DD-r²SCAN": 67, "HISS": 69, "r²SCAN": 71}, "Huang_Rhys_factor": {"HSE06": 37.0, "DD-r²SCAN": 39.0, "HISS": 38.0, "r²SCAN": 36.0}}], "electron_capture": {"reaction": "S_O–H_i(0) + e⁻ → S_O–H_i(-1)", "centre": "neutral", "energy_released_eV": {"HSE06": 3.07, "DD-r²SCAN": 3.92, "HISS": 3.42, "r²SCAN": 2.65}, "barrier_on_the_curves_eV": {"HSE06": 0.03, "r²SCAN": 0.0}, "Marcus's_barrier_eV": {"HSE06": 0.03, "DD-r²SCAN": 0.12, "HISS": 0.05, "r²SCAN": 0.0}, "emitted_light_eV": {"HSE06": 0.29, "DD-r²SCAN": 1.13, "HISS": 0.67}, "its_width_at_0_K_eV": {"DD-r²SCAN": 0.58}, "absorbed_light_that_frees_the_carrier_eV": {"HSE06": 5.37, "DD-r²SCAN": 6.68, "HISS": 6.07, "r²SCAN": 4.81}, "doubts_on_the_cross_section": "A value over 8.7e-14 cm² passes what s-wave scattering allows at 300 K, so it only shows that the capture is very fast.", "direct_multiphonon_cross_section_at_300_K_cm²": {"HSE06": 1.1e-13, "DD-r²SCAN": 1.9e-16, "HISS": 1.2e-14, "r²SCAN": 2.3e-13}, "its_range_among_the_hybrids_in_decades": 2.8, "in_HSE06": {"coupling_eV_per_u½Å": 0.092, "coupling_taken_at": "S_O–H_i(-1)", "Sommerfeld_factor_at_300_K": 1.0, "coefficient_at_300_K_cm³_per_s": 1.8e-06, "cross_section_cm²": {"150 K": 1.4e-13, "450 K": 9.2e-14}, "its_activation_energy_near_300_K_eV": -0.01}}, "hole_capture": {"reaction": "S_O–H_i(-1) + h⁺ → S_O–H_i(0)", "centre": "attractive", "energy_released_eV": {"HSE06": 4.76, "DD-r²SCAN": 6.66, "HISS": 5.56, "r²SCAN": 3.96}, "barrier_on_the_curves_eV": {"HSE06": "not found, as too few points count", "DD-r²SCAN": "not found, as too few points count", "HISS": "not found, as too few points count"}, "Marcus's_barrier_eV": {"HSE06": 0.48, "DD-r²SCAN": 1.36, "HISS": 0.76, "r²SCAN": 0.24}, "emitted_light_eV": {"HSE06": 2.45, "DD-r²SCAN": 3.9, "HISS": 2.91, "r²SCAN": 1.79}, "its_width_at_0_K_eV": {"HSE06": 0.67, "DD-r²SCAN": 0.75, "HISS": 0.71, "r²SCAN": 0.64}, "absorbed_light_that_frees_the_carrier_eV": {"HSE06": 7.53, "DD-r²SCAN": 9.45, "HISS": 8.31}, "doubts_on_the_cross_section": "An attractive centre often captures much faster through its hydrogen-like states.", "direct_multiphonon_cross_section_at_300_K_cm²": {"r²SCAN": 1.2e-19}, "in_HSE06": {"coupling_eV_per_u½Å": 0.0057, "coupling_taken_at": "S_O–H_i(0)", "Sommerfeld_factor_at_300_K": 63.0}}, "agreement_between_methods": {"the_level_lies": {"in the gap's upper half": "HSE06, DD-r²SCAN, HISS and r²SCAN"}, "the_electron's_capture_is": {"inverted": "HSE06, DD-r²SCAN and HISS", "not inverted": "r²SCAN"}, "the_hole's_capture_is": {"inverted": "HSE06, DD-r²SCAN, HISS and r²SCAN"}, "range_of_λ_among_the_hybrids_as_percent_of_its_mean": 9}, "atoms_in_HSE06": {"orbital_that_takes_the_carrier": "By Löwdin's projections at x = 0.5 and one k-point, which can make like atoms differ, it has 60% on H1 (mostly s), 11% on S1 (mostly p) and 9% on Si3 (mostly p), and 1% on the half of the atoms that is furthest from the defect.", "bonds_and_near_distances_that_change_most_Å_from_0_to_-1": ["Si3–H1 2.525 → 1.508", "H1–S1 2.21 → 2.73", "Si3–O4 1.609 → 1.742", "O2–Si3 1.613 → 1.696", "O3–Si3 1.612 → 1.687", "Si3–O1 1.609 → 1.665", "O1–Si4 1.603 → 1.559"], "columns": "atom | place at x = 0, in Å from the defect's middle | move to x = 1, in Å | moments at x = 0 and 1, in μB | Bader charges likewise", "nearest_atoms": ["H1 | 0.50 0.76 0.63 | -0.39 0.40 0.41 | 0.54 0.00 | -0.06 -0.72", "Si1 | -2.27 0.15 -0.01 | -0.04 -0.02 -0.01 | 0.02 0.00 | 3.24 3.23", "Si2 | 0.58 0.41 -1.99 | -0.05 -0.02 0.02 | 0.02 0.00 | 3.24 3.23", "O1 | -0.18 3.06 0.64 | -0.15 0.18 -0.09 | 0.03 0.00 | -1.68 -1.68", "Si3 | -1.08 2.36 1.78 | 0.21 -0.25 -0.12 | 0.04 0.00 | 3.35 3.27", "O2 | -0.15 1.71 2.92 | -0.09 0.04 0.26 | 0.02 0.00 | -1.68 -1.67", "O3 | -2.06 1.27 1.12 | -0.14 -0.06 0.03 | 0.01 0.00 | -1.68 -1.66", "Si4 | 0.38 4.41 -0.03 | -0.05 0.10 -0.03 | 0.00 0.00 | 3.35 3.35", "O4 | -2.03 3.47 2.45 | 0.10 -0.17 -0.07 | 0.00 0.00 | -1.68 -1.66"]}, "curves_in_HSE06": {"columns": "x | Q in u½Å | the cell's energy in eV above its own minimum, of S_O–H_i(0) | of S_O–H_i(-1). Brackets mark a point that the curve leaves out, as one charge's electrons are changing their state there or before it, and a dash one that wasn't obtained.", "points": ["-0.95 | -3.87 | 2.612 | 6.007", "-0.72 | -2.92 | 1.416 | 4.706", "-0.49 | -1.98 | 0.622 | 3.755", "-0.26 | -1.05 | 0.165 | 3.057", "0.00 | 0.00 | 0.000 | 2.439", "0.17 | 0.68 | 0.060 | 2.053", "0.33 | 1.36 | 0.225 | 1.625", "0.50 | 2.04 | 0.484 | 1.144", "0.67 | 2.71 | 0.837 | 0.640", "0.83 | 3.39 | 1.311 | 0.203", "1.00 | 4.07 | 1.975 | 0.000", "1.15 | 4.67 | 2.842 | 0.254", "1.22 | 4.97 | 3.441 | 0.633", "1.31 | 5.33 | (4.435) | 1.449", "1.39 | 5.67 | – | 2.661"]}, "host_crystal": {"primitive_cell_Å": ["4.9192 0.0000 0.0000", "-2.4596 4.2602 0.0000", "0.0000 0.0000 5.4160"], "supercell_matrix": [[-2, 1, 0], [-2, -3, 0], [2, 1, 2]], "nearest_image_Å": 13, "means_over_directions_in_r²SCAN": {"optical_permittivity": 2.4, "static_permittivity": 4.5, "mean_longitudinal_optical_phonon_meV": 124}, "masses_of_one_band_and_valley_in_HSE06": {"electron": {"density_of_states": 0.49, "harmonic_mean": 0.49}, "hole": {"density_of_states": 4.2, "harmonic_mean": 3.0}}}, "notes_on_the_results": {"notes_with_values_in_HSE06_unless_they_name_another_method": ["S_O–H_i(0) is never the lowest charge (a negative U), by at least 0.81 eV: +1 and -1 are equal at 5.03 eV from the valence band's edge.", "This S_O–H_i(-1) lies 0.54 eV above the lowest that was found at that charge, and so is metastable. The level between the two charges' lowest states is at 4.22 eV from the valence band's edge.", "In HSE06 and r²SCAN the carrier moves to other atoms on the way to the valence band, and the curves follow it. Its first orbital might give a lower barrier.", "In HSE06, DD-r²SCAN, HISS and r²SCAN an atom moves by over 0.6 Å, so one straight vibration describes the change only roughly.", "A level that involves a strongly relaxed state can depend on the cell. "]}, "run_times": ["HSE06 relaxation and search for lower electronic states in our DFT code, 4 runs (145 atoms): 19 to 29 s each on one H100.", "HSE06 in our DFT code: both charges' relaxations, the points of both curves, and the searches for lower electronic states (145 atoms): 129 s on one H100.", "HSE06 relaxation of the perfect supercell, and band edges in the primitive cell, in our DFT code (144 atoms): 15 s on one H200.", "HSE06 electron–phonon couplings with the band edges in our DFT code (145 atoms): 116 s on one H100.", "DD-r²SCAN in our DFT code: both charges' relaxations, the points of both curves, and the searches for lower electronic states (145 atoms): 191 s on one H100.", "DD-r²SCAN relaxation of the perfect supercell, and band edges in the primitive cell, in our DFT code (144 atoms): 14 s on one H200.", "HISS in our DFT code: both charges' relaxations, the points of both curves, and the searches for lower electronic states (145 atoms): 200 s on one H100.", "HISS relaxation of the perfect supercell, and band edges in the primitive cell, in our DFT code (144 atoms): 24 s on one H200.", "r²SCAN in our DFT code: both charges' relaxations, the points of both curves, and the searches for lower electronic states (145 atoms): 549 s on 32 vCPUs (AMD EPYC 9755).", "r²SCAN relaxation of the perfect supercell, and band edges in the primitive cell, in our DFT code (144 atoms): 10 s on 32 vCPUs (AMD EPYC)."]}